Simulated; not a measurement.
{"series": "Selective deposition: Mo(MeCp)(CO)₂(NO) [dicarbonyl(methylcyclopentadienyl)(nitrosyl)molybdenum], with no inhibitor, on two surfaces. The first is bare Mo(110), and the second is each member in turn", "what_changes": "the second surface", "about": "These values are gathered from the members' own records, and the series may have further members that aren't given here. A pair of members is compared in the methods that have both. The methods disagree on it if two put it in opposite orders, each by more than any stated margin, and it's otherwise too close to tell if one is within that margin. Signs are counted likewise. A percentage is null where the mean size is within the margin. Agreement between methods doesn't show that they're right.", "quantities": [{"quantity": "log₁₀ of the precursor's uptake on the first surface over that on the second, at 250 °C", "methods_and_checks": ["Plane-wave PAW DFT, on periodic slabs. Learned potentials quenched any glass and proposed the poses and paths, and r²SCAN+rVV10 refined the lowest, so it gives the structures, bond lengths and charges. The other functionals' energies are single points on those structures, with hybrids only where the slab has a gap. A lower pose or path may exist, and only a few sorts of first reaction were searched. Rates are by transition-state theory, with the precursor at 10 Pa, and some vibrations only estimated. They can't exceed the collisions, so methods that reach that limit agree whatever their barriers. The precursor's uptake is how often an empty site gains it for at least a second. Where the bound molecule stays that long, every collision is assumed to count, less any that a calculated saddle before that state turns back. Otherwise it's the collisions times the chance of its likeliest reaction that leaves its central atom there. It has a range where a product can fall back or carry that atom off, or where the whole molecule, if it ignored its neighbours, would fill most sites but leaves within a second, as the further step that uses that state up takes a second or no time. Where r²SCAN+rVV10 has a by-product leave within that second, its calculated exit is the further step, and gives no range. A method that gives a member such a range has no value for it, so the tallies leave it out, and can overstate the agreement. An H that splits off on a metal is assumed not to return. rev-vdW-DF2 and optB88-vdW are close kin, so their agreement shows little. A star marks what is bound to the surface, and ·H a molecule or ligand that has taken up a hydrogen. This method's transition states missed our check against measurements: r²SCAN+rVV10 put 18 of 19, mostly of small molecules on silicon and metals, lower against the gas than experiments do, and was off by 0.38 eV on average (76% of their mean size, or 3.7 decades in a rate at 250 °C), and rev-vdW-DF2 by 0.30 eV (59%). A second check judged r²SCAN+rVV10's mean errors by pass marks that we fixed beforehand. Its measurements are mostly of small molecules, and its desorptions mostly of weakly bound ones, near 200 K. The 55 free-energy barriers to desorption from metals were 22% off, mostly too high, which passes, but is no better than guessing one value for all (rev-vdW-DF2 was 30% off, mostly too low, and misses). Without Au and Ag r²SCAN+rVV10's error is 32%, which would miss. The 31 on bare oxides and graphite were 18% off, which passes (rev-vdW-DF2 was 29% off, and misses). The 20 prefactors of desorption were 1.5 decades off, mostly too high, which only just passes, but is no better than guessing one value for all. The 16 free-energy barriers to a first reaction on metals were 26% off, mostly too low, which misses (rev-vdW-DF2 was 26% off, mostly too low, and misses). The 14 free-energy barriers to a layer's decomposition on metals were 51% off, mostly too high, which misses, and is no better than guessing one value for all (rev-vdW-DF2 was 50% off, and misses). The worst was four times too high, in a perfect layer that left its fragments no free site, and 3 more layers gave no value. The 10 chances that a precursor reacts at a collision were 4.2 decades off, too high in 8, which misses, and is no better than guessing one value for all (rev-vdW-DF2 was 4.0 decades off, too high in 8, and misses). About half of those references are our estimates from the dose that saturates a face, whereas the calculation is for its best site. The 12 chances that H₂ or CH₄ reacts at a collision with a metal were 1.6 decades off, too high in 12, which passes (rev-vdW-DF2 was 1.0 decades off, too high in 10, and passes). The 43 full layers' densities were 27% off, which misses. On metals the outcome was right for 42 of 43 molecules that react on heating, and 18 of 27 that leave whole, which misses. Another 5 of its slowest cases hadn't ended. No rate was checked for a precursor of Mo, Ru or Hf, on a native oxide, or for any precursor on a layer. Such calculations failed our test of whether they predict a measured selectivity. A kinetic rule, which we fixed beforehand, turned their energies into a call of growth on one surface, on the other, or with no selectivity. It was right for 22 of 50 published cases (44%), where always saying “no selectivity” is right for 25. Of the 25 selective cases it got 6 and had 3 backwards, and it called 9 of the other 25 selective. Where all the functionals agreed it was right for 19 of 38. On 24 further cases it got 11, as does that same guess. This tests the slabs, the energies and that rule together, and says nothing of any one energy's accuracy. The simpler comparisons of rates that are given here weren't tested themselves, and neither they nor the methods' agreement should be read as a forecast of whether or where a film grows. Each surface is one small, ideal patch, which is taken to stay as it is. A rate is that of the most reactive site that was found, however scarce, so a face with few such sites can seem as reactive as one with many. Steps, grain boundaries, dirt, later reactions, the precursor's decomposition in the gas and the growth of nuclei are left out, so a ratio of first steps' rates isn't a film's selectivity."], "members": [{"member": "AlN(0001), with NH₂ on three in four of the top Al atoms and NH₃ on the rest", "note": "By r²SCAN+rVV10, on Mo(110) the precursor binds by 6.8 eV and stays, and is assumed to be taken up at every collision, which is an upper limit, as any barrier on its way in is left out. On Mo(110) its bound state already has a bond far longer than in the gas, and so is partly reacted. On AlN the precursor is taken up by reacting (Mo(MeCp)(CO)₂(NO) → Mo(MeCp)(CO)(NO)* + CO), at under 10^-10 s⁻¹. Its calculated uptake is at least tenfold faster on Mo(110) by all 3 methods. Its binding on Mo(110) has these doubts. The bound molecule has a bond far longer than in the gas (N–O, by 24%), so it's only loosely called whole. Its binding on AlN has these doubts. D3's coefficients for Mo switch near these structures, by a step of about 0.12 eV for each such atom, so HSE06-D3(BJ)'s values are less sure.", "r²SCAN+rVV10": 15.5, "rev-vdW-DF2": 16.8, "optB88-vdW": 14.0}, {"member": "amorphous SiO₂ with 4.1 OH per nm²", "note": "By r²SCAN+rVV10, on Mo(110) the precursor binds by 6.8 eV and stays, and is assumed to be taken up at every collision, which is an upper limit, as any barrier on its way in is left out. On Mo(110) its bound state already has a bond far longer than in the gas, and so is partly reacted. On SiO₂ the precursor is taken up by reacting (O–H* + Mo(MeCp)(CO)₂(NO) → O–Mo(CO)₂(NO)* + MeCpH), at about 10^-8 s⁻¹. Its calculated uptake is at least tenfold faster on Mo(110) by all 3 methods. Its binding on Mo(110) has these doubts. The bound molecule has a bond far longer than in the gas (N–O, by 24%), so it's only loosely called whole. Its binding on SiO₂ has these doubts. D3's coefficients for Mo switch near these structures, by a step of about 0.09 eV for each such atom, so HSE06-D3(BJ)'s values are less sure.", "r²SCAN+rVV10": 11.8, "rev-vdW-DF2": 13.4, "optB88-vdW": 9.9}, {"member": "amorphous Si₃N₄ with 4.3 NH₂ and 4.3 NH per nm²", "note": "By r²SCAN+rVV10, on Mo(110) the precursor binds by 6.8 eV and stays, and is assumed to be taken up at every collision, which is an upper limit, as any barrier on its way in is left out. On Mo(110) its bound state already has a bond far longer than in the gas, and so is partly reacted. On Si₃N₄ the precursor is taken up by reacting (Mo(MeCp)(CO)₂(NO) → Mo(MeCp)(CO)(NO)* + CO), at about 10^-6 s⁻¹. Its calculated uptake is at least tenfold faster on Mo(110) by all 3 methods. Its binding on Mo(110) has these doubts. The bound molecule has a bond far longer than in the gas (N–O, by 24%), so it's only loosely called whole. Its binding on Si₃N₄ has these doubts. D3's coefficients for Mo switch near these structures, by a step of about 0.09 eV for each such atom, so HSE06-D3(BJ)'s values are less sure.", "r²SCAN+rVV10": 10.3, "rev-vdW-DF2": 11.5, "optB88-vdW": 9.0}, {"member": "amorphous Ta₂O₅ with 4.7 OH per nm²", "note": "By r²SCAN+rVV10, on Mo(110) the precursor binds by 6.8 eV and stays, and is assumed to be taken up at every collision, which is an upper limit, as any barrier on its way in is left out. On Mo(110) its bound state already has a bond far longer than in the gas, and so is partly reacted. On Ta₂O₅ the precursor is taken up by reacting (O–H* + Mo(MeCp)(CO)₂(NO) → O–Mo(CO)₂(NO)* + MeCpH), at about 10^-1 s⁻¹. Its calculated uptake is at least tenfold faster on Mo(110) by all 3 methods. It's over 1 s⁻¹ on both by optB88-vdW. Its binding on Mo(110) has these doubts. The bound molecule has a bond far longer than in the gas (N–O, by 24%), so it's only loosely called whole. Its binding on Ta₂O₅ has these doubts. D3's coefficients for Mo switch near these structures, by a step of about 0.12 eV for each such atom, so HSE06-D3(BJ)'s values are less sure. Its reaction on Ta₂O₅ has these doubts. ", "r²SCAN+rVV10": 5.2, "rev-vdW-DF2": 6.6, "optB88-vdW": 2.8}, {"member": "amorphous TiO₂ with 4.1 OH per nm²", "note": "By r²SCAN+rVV10, on Mo(110) the precursor binds by 6.8 eV and stays, and is assumed to be taken up at every collision, which is an upper limit, as any barrier on its way in is left out. On Mo(110) its bound state already has a bond far longer than in the gas, and so is partly reacted. On TiO₂ the precursor is taken up by reacting (O–H* + Mo(MeCp)(CO)₂(NO) → O–Mo(CO)₂(NO)* + MeCpH), at about 10^-3 s⁻¹. Its calculated uptake is at least tenfold faster on Mo(110) by all 3 methods. Its binding on Mo(110) has these doubts. The bound molecule has a bond far longer than in the gas (N–O, by 24%), so it's only loosely called whole. Its binding on TiO₂ has these doubts. D3's coefficients for Mo switch near these structures, by a step of about 0.08 eV for each such atom, so HSE06-D3(BJ)'s values are less sure.", "r²SCAN+rVV10": 7.0, "rev-vdW-DF2": 7.7, "optB88-vdW": 5.3}, {"member": "hydroxylated monoclinic ZrO₂(-111), with 4.5 bridging OH per nm²", "note": "By r²SCAN+rVV10, on Mo(110) the precursor binds by 6.8 eV and stays, and is assumed to be taken up at every collision, which is an upper limit, as any barrier on its way in is left out. On Mo(110) its bound state already has a bond far longer than in the gas, and so is partly reacted. On ZrO₂ the precursor is taken up by reacting (O–H* + Mo(MeCp)(CO)₂(NO) → O–Mo(CO)₂(NO)* + MeCpH), at about 10^-1 s⁻¹. Its calculated uptake is at least tenfold faster on Mo(110) by all 3 methods. Its binding on Mo(110) has these doubts. The bound molecule has a bond far longer than in the gas (N–O, by 24%), so it's only loosely called whole.", "r²SCAN+rVV10": 5.4, "rev-vdW-DF2": 7.7, "optB88-vdW": 4.6}, {"member": "methylated amorphous SiO₂ (a model of SiOCH), with 2.8 Si–CH₃ and 1.4 OH per nm²", "note": "By r²SCAN+rVV10, on Mo(110) the precursor binds by 6.8 eV and stays, and is assumed to be taken up at every collision, which is an upper limit, as any barrier on its way in is left out. On Mo(110) its bound state already has a bond far longer than in the gas, and so is partly reacted. On SiOCH the precursor is taken up by reacting (O–H* + Mo(MeCp)(CO)₂(NO) → O–Mo(CO)₂(NO)* + MeCpH), at about 10^-7 s⁻¹. Its calculated uptake is at least tenfold faster on Mo(110) by all 3 methods. Its binding on Mo(110) has these doubts. The bound molecule has a bond far longer than in the gas (N–O, by 24%), so it's only loosely called whole. Its binding on SiOCH has these doubts. D3's coefficients for Mo switch near these structures, by a step of about 0.08 eV for each such atom, so HSE06-D3(BJ)'s values are less sure.", "r²SCAN+rVV10": 11.2, "rev-vdW-DF2": 11.8, "optB88-vdW": 9.1}, {"member": "β-Si₃N₄(0001) with 6.0 OH and 6.0 NH per nm²", "note": "By r²SCAN+rVV10, on Mo(110) the precursor binds by 6.8 eV and stays, and is assumed to be taken up at every collision, which is an upper limit, as any barrier on its way in is left out. On Mo(110) its bound state already has a bond far longer than in the gas, and so is partly reacted. On hydroxylated Si₃N₄ the precursor is taken up by reacting (O–H* + Mo(MeCp)(CO)₂(NO) → O–Mo(CO)₂(NO)* + MeCpH), at about 10^-9 s⁻¹. On hydroxylated Si₃N₄ part of that reaction's way has no calculated top, so the rate may be too high. Its calculated uptake is at least tenfold faster on Mo(110) by all 3 methods. Its binding on Mo(110) has these doubts. The bound molecule has a bond far longer than in the gas (N–O, by 24%), so it's only loosely called whole. Its binding on hydroxylated Si₃N₄ has these doubts. D3's coefficients for Mo switch near these structures, by a step of about 0.09 eV for each such atom, so HSE06-D3(BJ)'s values are less sure. Its reaction on hydroxylated Si₃N₄ has these doubts. Its saddle is DFT's version of a proposed path's top, and wasn't joined to the reactants and the product, so a higher one may lie on the way.", "r²SCAN+rVV10": 12.8, "rev-vdW-DF2": 14.4, "optB88-vdW": 11.5}], "agreement": {"margin": 1.0, "all methods": {"on_each_member's_sign": {"agree": 8, "disagree": 0}, "on_each_pair's_order": {"agree": 22, "disagree": 0, "too_close_to_tell": 6}}, "rev-vdW-DF2 against r²SCAN+rVV10": {"on_each_member's_sign": {"agree": 8, "disagree": 0}, "on_each_pair's_order": {"agree": 23, "disagree": 0, "too_close_to_tell": 5}, "mean_difference": 1.34, "mean_absolute_difference_as_percent_of_the_mean_size": 13.5, "mean_absolute_difference_in_changes_between_members_as_percent_of_their_mean_size": 14.2}, "optB88-vdW against r²SCAN+rVV10": {"on_each_member's_sign": {"agree": 8, "disagree": 0}, "on_each_pair's_order": {"agree": 22, "disagree": 0, "too_close_to_tell": 6}, "mean_difference": -1.63, "mean_absolute_difference_as_percent_of_the_mean_size": 16.4, "mean_absolute_difference_in_changes_between_members_as_percent_of_their_mean_size": 13.8}}}, {"quantity": "the precursor's binding energy on the first clean surface less that on the second, in eV, which is negative where the first binds it more strongly", "methods_and_checks": ["Plane-wave PAW DFT, on periodic slabs. Learned potentials quenched any glass and proposed the poses and paths, and r²SCAN+rVV10 refined the lowest, so it gives the structures, bond lengths and charges. The other functionals' energies are single points on those structures, with hybrids only where the slab has a gap. A lower pose or path may exist, and only a few sorts of first reaction were searched. This method's transition states missed our check against measurements: r²SCAN+rVV10 put 18 of 19, mostly of small molecules on silicon and metals, lower against the gas than experiments do, and was off by 0.38 eV on average (76% of their mean size, or 3.7 decades in a rate at 250 °C), and rev-vdW-DF2 by 0.30 eV (59%). A second check judged r²SCAN+rVV10's mean errors by pass marks that we fixed beforehand. Its measurements are mostly of small molecules, and its desorptions mostly of weakly bound ones, near 200 K. The 55 free-energy barriers to desorption from metals were 22% off, mostly too high, which passes, but is no better than guessing one value for all (rev-vdW-DF2 was 30% off, mostly too low, and misses). Without Au and Ag r²SCAN+rVV10's error is 32%, which would miss. The 31 on bare oxides and graphite were 18% off, which passes (rev-vdW-DF2 was 29% off, and misses). The 20 prefactors of desorption were 1.5 decades off, mostly too high, which only just passes, but is no better than guessing one value for all. The 16 free-energy barriers to a first reaction on metals were 26% off, mostly too low, which misses (rev-vdW-DF2 was 26% off, mostly too low, and misses). The 14 free-energy barriers to a layer's decomposition on metals were 51% off, mostly too high, which misses, and is no better than guessing one value for all (rev-vdW-DF2 was 50% off, and misses). The worst was four times too high, in a perfect layer that left its fragments no free site, and 3 more layers gave no value. The 10 chances that a precursor reacts at a collision were 4.2 decades off, too high in 8, which misses, and is no better than guessing one value for all (rev-vdW-DF2 was 4.0 decades off, too high in 8, and misses). About half of those references are our estimates from the dose that saturates a face, whereas the calculation is for its best site. The 12 chances that H₂ or CH₄ reacts at a collision with a metal were 1.6 decades off, too high in 12, which passes (rev-vdW-DF2 was 1.0 decades off, too high in 10, and passes). The 43 full layers' densities were 27% off, which misses. On metals the outcome was right for 42 of 43 molecules that react on heating, and 18 of 27 that leave whole, which misses. Another 5 of its slowest cases hadn't ended. No rate was checked for a precursor of Mo, Ru or Hf, on a native oxide, or for any precursor on a layer. These are calculated steps on ideal slabs, and no forecast of whether or where a film grows, even where the methods agree. A rule that we built on such steps called 22 of 50 published cases of selective deposition rightly (44%), where always saying “no selectivity” gets 25."], "members": [{"member": "AlN(0001), with NH₂ on three in four of the top Al atoms and NH₃ on the rest", "note": "Its binding on Mo(110) has these doubts. The bound molecule has a bond far longer than in the gas (N–O, by 24%), so it's only loosely called whole. Its binding on AlN has these doubts. D3's coefficients for Mo switch near these structures, by a step of about 0.12 eV for each such atom, so HSE06-D3(BJ)'s values are less sure.", "r²SCAN+rVV10": -6.12, "rev-vdW-DF2": -5.56, "optB88-vdW": -5.15}, {"member": "amorphous SiO₂ with 4.1 OH per nm²", "note": "Its binding on Mo(110) has these doubts. The bound molecule has a bond far longer than in the gas (N–O, by 24%), so it's only loosely called whole. Its binding on SiO₂ has these doubts. D3's coefficients for Mo switch near these structures, by a step of about 0.09 eV for each such atom, so HSE06-D3(BJ)'s values are less sure.", "r²SCAN+rVV10": -5.65, "rev-vdW-DF2": -5.11, "optB88-vdW": -4.57}, {"member": "amorphous Si₃N₄ with 4.3 NH₂ and 4.3 NH per nm²", "note": "Its binding on Mo(110) has these doubts. The bound molecule has a bond far longer than in the gas (N–O, by 24%), so it's only loosely called whole. Its binding on Si₃N₄ has these doubts. D3's coefficients for Mo switch near these structures, by a step of about 0.09 eV for each such atom, so HSE06-D3(BJ)'s values are less sure.", "r²SCAN+rVV10": -5.95, "rev-vdW-DF2": -5.39, "optB88-vdW": -4.98}, {"member": "amorphous Ta₂O₅ with 4.7 OH per nm²", "note": "Its binding on Mo(110) has these doubts. The bound molecule has a bond far longer than in the gas (N–O, by 24%), so it's only loosely called whole. Its binding on Ta₂O₅ has these doubts. D3's coefficients for Mo switch near these structures, by a step of about 0.12 eV for each such atom, so HSE06-D3(BJ)'s values are less sure.", "r²SCAN+rVV10": -5.52, "rev-vdW-DF2": -5.05, "optB88-vdW": -4.55}, {"member": "amorphous TiO₂ with 4.1 OH per nm²", "note": "Its binding on Mo(110) has these doubts. The bound molecule has a bond far longer than in the gas (N–O, by 24%), so it's only loosely called whole. Its binding on TiO₂ has these doubts. D3's coefficients for Mo switch near these structures, by a step of about 0.08 eV for each such atom, so HSE06-D3(BJ)'s values are less sure.", "r²SCAN+rVV10": -5.81, "rev-vdW-DF2": -5.35, "optB88-vdW": -4.86}, {"member": "hydroxylated monoclinic ZrO₂(-111), with 4.5 bridging OH per nm²", "note": "Its binding on Mo(110) has these doubts. The bound molecule has a bond far longer than in the gas (N–O, by 24%), so it's only loosely called whole.", "r²SCAN+rVV10": -5.74, "rev-vdW-DF2": -5.33, "optB88-vdW": -4.9}, {"member": "methylated amorphous SiO₂ (a model of SiOCH), with 2.8 Si–CH₃ and 1.4 OH per nm²", "note": "Its binding on Mo(110) has these doubts. The bound molecule has a bond far longer than in the gas (N–O, by 24%), so it's only loosely called whole. Its binding on SiOCH has these doubts. D3's coefficients for Mo switch near these structures, by a step of about 0.08 eV for each such atom, so HSE06-D3(BJ)'s values are less sure.", "r²SCAN+rVV10": -6.0, "rev-vdW-DF2": -5.43, "optB88-vdW": -4.94}, {"member": "β-Si₃N₄(0001) with 6.0 OH and 6.0 NH per nm²", "note": "Its binding on Mo(110) has these doubts. The bound molecule has a bond far longer than in the gas (N–O, by 24%), so it's only loosely called whole. Its binding on hydroxylated Si₃N₄ has these doubts. D3's coefficients for Mo switch near these structures, by a step of about 0.09 eV for each such atom, so HSE06-D3(BJ)'s values are less sure.", "r²SCAN+rVV10": -6.0, "rev-vdW-DF2": -5.5, "optB88-vdW": -5.07}], "agreement": {"margin": 0.05, "all methods": {"on_each_member's_sign": {"agree": 8, "disagree": 0}, "on_each_pair's_order": {"agree": 21, "disagree": 0, "too_close_to_tell": 7}}, "rev-vdW-DF2 against r²SCAN+rVV10": {"on_each_member's_sign": {"agree": 8, "disagree": 0}, "on_each_pair's_order": {"agree": 23, "disagree": 0, "too_close_to_tell": 5}, "mean_difference": 0.509, "mean_absolute_difference_as_percent_of_the_mean_size": 8.7, "mean_absolute_difference_in_changes_between_members_as_percent_of_their_mean_size": 28.1}, "optB88-vdW against r²SCAN+rVV10": {"on_each_member's_sign": {"agree": 8, "disagree": 0}, "on_each_pair's_order": {"agree": 22, "disagree": 0, "too_close_to_tell": 6}, "mean_difference": 0.971, "mean_absolute_difference_as_percent_of_the_mean_size": 16.6, "mean_absolute_difference_in_changes_between_members_as_percent_of_their_mean_size": 34.8}}}]}